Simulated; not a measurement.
{"material": "monolayer SnSe₂ on Sb(01-12)", "family": "contacts to monolayer semiconductors", "design": {"channel": "SnSe2", "contact": "Sb", "face": "(01-12)"}, "system": "monolayer SnSe₂ on Sb(01-12)", "channel": "SnSe₂", "contact": "Sb", "contact_structure": "arsenic type", "contact_face": "(01-12)", "method": "One unstrained sheet on a slab of the contact, relaxed in r²SCAN+rVV10 by our DFT code, with 0.1 eV of Gaussian smearing, from a structure that the learned potential PET-MAD had chosen and relaxed. The Fermi level and the electrostatic potential are from r²SCAN+rVV10 single points in our DFT code. The work of separation is from r²SCAN+rVV10 single points on the whole and its two parts, in our DFT code. The free sheet's HSE06 band edges, from our DFT code, with corrections for spin–orbit coupling and the k-mesh from r²SCAN+rVV10 in VASP 6.6.1 (our patched build), are placed by the electrostatic potential at the sheet's innermost atoms. The values are the cells' weighted mean. The sheet can shift the work function even of this contact's underside, so that is taken from a single point on each bare slab, with the contact's atoms left in place, in r²SCAN+rVV10 in our DFT code. The change in the vacuum level is counted from that bare underside too, so it includes any change that the sheet makes by moving the contact's top atoms.", "check_against_measurements": {"summary": "Against published spectra of 18 monolayers on clean conductors (such as those of Bruix et al.), hole barriers were 0.20 eV off (root mean square, and 0.64 at worst), and the change from one channel to another 0.13 eV off, while three monolayer transistors' electron barriers (Xing et al. and Liu et al.) were 0.16 to 0.63 eV under the calculated ones. The change from one contact to another is much less sure: in those spectra it was 0.23 eV off, no better than predicting no change (0.20), and in devices, mostly of thicker flakes that were calculated as one sheet, it was 0.34 eV off against 0.42, a gain that rests on one laboratory's series, with only 5 of 14 large calculated changes measured at half their size or more. One more measured contact gave no result, as its relaxation didn't settle. A later comparison, with one spectrum each of MoSSe, WSSe, PtTe₂, phosphorene, arsenene and PbI₂ (such as that of Sakano et al.), was worse: their hole barriers were 0.38 eV off (0.73 for phosphorene), and a change of channel 0.41 eV, against 0.73 for predicting none. Beyond those, only the dichalcogenides of Mo and W, PtSe₂, InSe and GaSe were compared. The other properties, the metallic compounds and most of the other contacts weren't.", "properties": {"electron barrier": {"bar": "missed, with an error of 0.23 eV in a change of contact in spectra, against 0.20 for predicting no change, though it met the bar in devices and, over all the spectra, for a change of channel", "least_change_taken_as_resolved": "0.45 eV"}, "hole barrier": {"bar": "missed, with an error of 0.23 eV in a change of contact in spectra, against 0.20 for predicting no change, though it met the bar in devices and, over all the spectra, for a change of channel", "least_change_taken_as_resolved": "0.45 eV"}}, "failed": {"a barrier's change between two contacts, against spectra": "an error in a change of 0.23 eV, against a bar of 0.40 and 0.20 for predicting no change, though it beat that against devices"}}, "limits": "This is an ideal, clean and static contact to an undoped sheet, unlike a metal that is evaporated straight onto one. The free sheet's edges are moved rigidly, which leaves out the contact's screening of the gap and the mixing of their states. Barriers read from transistors can be far lower. Only pure Fe, Co and Ni have spin, and no charge density wave is looked for, though a contact's free top layer can relax into one. A thin slab's work function and the change in its vacuum level swing with its thickness, and the sheet can settle differently on each slab. Here the two slabs' changes are 0.09 eV apart (2.2% of the work function).", "definitions": "The electron barrier is the sheet's conduction edge less the Fermi level, and the hole barrier the Fermi level less its valence edge. The spacing is between the two facing planes of atoms. The work of separation parts the two without letting either relax.", "free_sheet": {"structure": "1T", "lattice_A": [3.816, 3.816], "ionisation_energy_eV": 6.482, "electron_affinity_eV": 5.047}, "values": {"electron_barrier_eV": 0.139, "hole_barrier_eV": 1.296, "work_function_of_slab_underside_eV": 4.222, "vacuum_level_change_on_adding_sheet_eV": 0.965, "rigid_work_of_separation_J_per_m2": 0.363, "spacing_between_outer_planes_A": 3.264}, "cells": [{"contact_thickness": "8 planes", "contact_strains": [0.0348, -0.0232], "area_A2": 138.73, "weight": 0.5, "values": {"electron_barrier_eV": 0.113, "hole_barrier_eV": 1.322, "work_function_of_slab_underside_eV": 4.153, "vacuum_level_change_on_adding_sheet_eV": 1.011, "rigid_work_of_separation_J_per_m2": 0.366, "spacing_between_outer_planes_A": 3.231}, "largest_force_eV_per_A": 0.035, "structure_from_learned_potential": {"cell_A": [[-1.908, 9.915, 0.0], [-13.357, -3.305, 0.0], [0.0, 0.0, 29.667]], "symbols": ["Sn", "Se", "Se", "Sn", "Se", "Se", "Sn", "Se", "Se", "Sn", "Se", "Se", "Sn", "Se", "Se", "Sn", "Se", "Se", "Sn", "Se", "Se", "Sn", "Se", "Se", "Sn", "Se", "Se", "Sn", "Se", "Se", "Sn", "Se", "Se", "Sb", "Sb", "Sb", "Sb", "Sb", "Sb", "Sb", "Sb", "Sb", "Sb", "Sb", "Sb", "Sb", "Sb", "Sb", "Sb", "Sb", "Sb", "Sb", "Sb", "Sb", "Sb", "Sb", "Sb", "Sb", "Sb", "Sb", "Sb", "Sb", "Sb", "Sb", "Sb", "Sb", "Sb", "Sb", "Sb", "Sb", "Sb", "Sb", "Sb", "Sb", "Sb", "Sb", "Sb", "Sb", "Sb", "Sb", "Sb", "Sb", "Sb", "Sb", "Sb", "Sb", "Sb", "Sb", "Sb"], "positions_A": [[-17.961, 5.54, 21.088], [-17.962, 7.744, 22.654], [-16.047, 6.646, 19.506], [-19.868, 8.843, 21.083], [-19.862, 11.05, 22.647], [-17.942, 9.944, 19.501], [-14.142, 5.542, 21.107], [-14.138, 7.751, 22.667], [-12.236, 6.659, 19.511], [-16.039, 8.852, 21.113], [-16.049, 11.058, 22.666], [-14.135, 9.954, 19.501], [-17.951, 12.157, 21.092], [-17.962, 14.355, 22.66], [-16.049, 13.256, 19.491], [-10.311, 5.552, 21.099], [-10.316, 7.755, 22.658], [-8.409, 6.652, 19.487], [-12.225, 8.861, 21.103], [-12.228, 11.064, 22.657], [-10.323, 9.958, 19.484], [-14.146, 12.159, 21.097], [-14.137, 14.364, 22.658], [-12.239, 13.268, 19.495], [-6.506, 5.544, 21.088], [-6.505, 7.75, 22.651], [-4.596, 6.642, 19.48], [-8.413, 8.856, 21.086], [-8.414, 11.056, 22.654], [-6.513, 9.953, 19.476], [-10.319, 12.161, 21.09], [-10.32, 14.36, 22.66], [-8.424, 13.265, 19.483], [-5.54, 7.728, 16.15], [-2.818, 3.96, 16.143], [-0.076, 0.183, 16.141], [-9.084, 5.363, 16.151], [-6.346, 1.584, 16.149], [-12.6, 2.997, 16.152], [-9.892, -0.775, 16.152], [-9.733, 2.545, 16.153], [-7.023, -1.228, 16.155], [-6.207, 4.912, 16.155], [-13.304, 0.183, 16.152], [-12.467, 6.318, 16.147], [-3.471, 1.137, 16.156], [-2.672, 7.28, 16.158], [-2.437, 7.012, 13.289], [-13.068, -0.07, 13.289], [-12.25, 6.068, 13.289], [-5.98, 4.651, 13.289], [-3.254, 0.874, 13.289], [-9.524, 2.29, 13.289], [-6.798, -1.486, 13.289], [-6.579, 1.846, 13.279], [-5.762, 7.984, 13.279], [-3.036, 4.206, 13.279], [-10.123, -0.515, 13.279], [-9.305, 5.623, 13.279], [-0.31, 0.43, 13.279], [-12.849, 3.262, 13.279], [-12.778, 3.165, 9.857], [-10.053, -0.612, 9.857], [-9.235, 5.525, 9.857], [-2.965, 4.109, 9.857], [-0.24, 0.332, 9.857], [-6.509, 1.748, 9.857], [-5.691, 7.886, 9.857], [-3.564, 1.304, 9.858], [-2.747, 7.441, 9.858], [-13.378, 0.359, 9.858], [-7.108, -1.057, 9.858], [-6.29, 5.081, 9.858], [-12.56, 6.497, 9.858], [-9.834, 2.72, 9.858], [-9.764, 2.622, 7.011], [-7.038, -1.155, 7.011], [-6.22, 4.983, 7.011], [-13.307, 0.262, 7.011], [-12.489, 6.4, 7.011], [-3.494, 1.206, 7.011], [-2.676, 7.344, 7.011], [-0.55, 0.761, 7.0], [-13.088, 3.594, 7.0], [-10.363, -0.183, 7.0], [-6.001, 8.316, 7.0], [-3.275, 4.538, 7.0], [-9.545, 5.955, 7.0], [-6.819, 2.178, 7.0]]}, "structure_after_dft": {"cell_A": [[-1.908, 9.915, 0.0], [-13.357, -3.305, 0.0], [0.0, 0.0, 29.667]], "symbols": ["Sn", "Se", "Se", "Sn", "Se", "Se", "Sn", "Se", "Se", "Sn", "Se", "Se", "Sn", "Se", "Se", "Sn", "Se", "Se", "Sn", "Se", "Se", "Sn", "Se", "Se", "Sn", "Se", "Se", "Sn", "Se", "Se", "Sn", "Se", "Se", "Sb", "Sb", "Sb", "Sb", "Sb", "Sb", "Sb", "Sb", "Sb", "Sb", "Sb", "Sb", "Sb", "Sb", "Sb", "Sb", "Sb", "Sb", "Sb", "Sb", "Sb", "Sb", "Sb", "Sb", "Sb", "Sb", "Sb", "Sb", "Sb", "Sb", "Sb", "Sb", "Sb", "Sb", "Sb", "Sb", "Sb", "Sb", "Sb", "Sb", "Sb", "Sb", "Sb", "Sb", "Sb", "Sb", "Sb", "Sb", "Sb", "Sb", "Sb", "Sb", "Sb", "Sb", "Sb", "Sb"], "positions_A": [[-17.965, 5.533, 21.03], [-17.967, 7.735, 22.605], [-16.032, 6.641, 19.458], [-19.873, 8.834, 21.033], [-19.86, 11.034, 22.604], [-17.941, 9.94, 19.445], [-14.139, 5.543, 21.097], [-14.177, 7.738, 22.687], [-12.207, 6.674, 19.563], [-16.037, 8.847, 21.066], [-16.073, 11.045, 22.649], [-14.088, 9.954, 19.522], [-17.954, 12.152, 21.042], [-17.976, 14.35, 22.624], [-16.017, 13.256, 19.478], [-10.317, 5.548, 21.166], [-10.291, 7.765, 22.712], [-8.448, 6.633, 19.485], [-12.229, 8.863, 21.172], [-12.229, 11.085, 22.716], [-10.355, 9.963, 19.507], [-14.144, 12.162, 21.124], [-14.168, 14.364, 22.708], [-12.248, 13.293, 19.542], [-6.512, 5.535, 21.044], [-6.49, 7.733, 22.621], [-4.603, 6.628, 19.431], [-8.421, 8.844, 21.072], [-8.39, 11.043, 22.649], [-6.54, 9.927, 19.44], [-10.325, 12.149, 21.113], [-10.285, 14.353, 22.682], [-8.454, 13.231, 19.463], [-5.519, 7.71, 16.04], [-2.804, 3.94, 16.026], [-0.056, 0.148, 16.029], [-9.056, 5.324, 16.046], [-6.324, 1.556, 16.049], [-12.588, 2.967, 16.038], [-9.875, -0.815, 16.042], [-9.743, 2.534, 16.251], [-7.032, -1.221, 16.262], [-6.211, 4.929, 16.254], [-13.325, 0.196, 16.25], [-12.478, 6.312, 16.234], [-3.478, 1.154, 16.257], [-2.68, 7.29, 16.265], [-2.437, 7.012, 13.361], [-13.068, -0.07, 13.361], [-12.25, 6.068, 13.361], [-5.98, 4.651, 13.361], [-3.254, 0.874, 13.361], [-9.524, 2.29, 13.361], [-6.798, -1.486, 13.361], [-6.579, 1.846, 13.147], [-5.762, 7.984, 13.147], [-3.036, 4.206, 13.147], [-10.123, -0.515, 13.147], [-9.305, 5.623, 13.147], [-0.31, 0.43, 13.147], [-12.849, 3.262, 13.147], [-12.778, 3.165, 9.805], [-10.053, -0.612, 9.805], [-9.235, 5.525, 9.805], [-2.965, 4.109, 9.805], [-0.24, 0.332, 9.805], [-6.509, 1.748, 9.805], [-5.691, 7.886, 9.805], [-3.564, 1.304, 10.011], [-2.747, 7.441, 10.011], [-13.378, 0.359, 10.011], [-7.108, -1.057, 10.011], [-6.29, 5.081, 10.011], [-12.56, 6.497, 10.011], [-9.834, 2.72, 10.011], [-9.764, 2.622, 7.149], [-7.038, -1.155, 7.149], [-6.22, 4.983, 7.149], [-13.307, 0.262, 7.149], [-12.489, 6.4, 7.149], [-3.494, 1.206, 7.149], [-2.676, 7.344, 7.149], [-0.55, 0.761, 6.892], [-13.088, 3.594, 6.892], [-10.363, -0.183, 6.892], [-6.001, 8.316, 6.892], [-3.275, 4.538, 6.892], [-9.545, 5.955, 6.892], [-6.819, 2.178, 6.892]]}}, {"contact_thickness": "10 planes", "contact_strains": [0.0348, -0.0232], "area_A2": 138.73, "weight": 0.5, "values": {"electron_barrier_eV": 0.166, "hole_barrier_eV": 1.269, "work_function_of_slab_underside_eV": 4.29, "vacuum_level_change_on_adding_sheet_eV": 0.92, "rigid_work_of_separation_J_per_m2": 0.361, "spacing_between_outer_planes_A": 3.296}, "largest_force_eV_per_A": 0.007, "structure_from_learned_potential": {"cell_A": [[-1.908, 9.915, 0.0], [-13.357, -3.305, 0.0], [0.0, 0.0, 32.684]], "symbols": ["Sn", "Se", "Se", "Sn", "Se", "Se", "Sn", "Se", "Se", "Sn", "Se", "Se", "Sn", "Se", "Se", "Sn", "Se", "Se", "Sn", "Se", "Se", "Sn", "Se", "Se", "Sn", "Se", "Se", "Sn", "Se", "Se", "Sn", "Se", "Se", "Sb", "Sb", "Sb", "Sb", "Sb", "Sb", "Sb", "Sb", "Sb", "Sb", "Sb", "Sb", "Sb", "Sb", "Sb", "Sb", "Sb", "Sb", "Sb", "Sb", "Sb", "Sb", "Sb", "Sb", "Sb", "Sb", "Sb", "Sb", "Sb", "Sb", "Sb", "Sb", "Sb", "Sb", "Sb", "Sb", "Sb", "Sb", "Sb", "Sb", "Sb", "Sb", "Sb", "Sb", "Sb", "Sb", "Sb", "Sb", "Sb", "Sb", "Sb", "Sb", "Sb", "Sb", "Sb", "Sb", "Sb", "Sb", "Sb", "Sb", "Sb", "Sb", "Sb", "Sb", "Sb", "Sb", "Sb", "Sb", "Sb", "Sb"], "positions_A": [[-11.753, 0.342, 24.109], [-11.749, 2.543, 25.677], [-9.848, 1.444, 22.501], [-13.649, 3.651, 24.118], [-13.655, 5.853, 25.678], [-11.751, 4.75, 22.497], [-7.939, 0.337, 24.113], [-7.938, 2.546, 25.669], [-6.019, 1.445, 22.52], [-9.848, 3.645, 24.107], [-9.845, 5.85, 25.671], [-7.931, 4.744, 22.506], [-11.759, 6.951, 24.105], [-11.752, 9.153, 25.672], [-9.844, 8.048, 22.502], [-4.102, 0.352, 24.128], [-4.119, 2.557, 25.684], [-2.206, 1.453, 22.508], [-6.022, 3.661, 24.125], [-6.031, 5.864, 25.682], [-4.123, 4.755, 22.504], [-7.942, 6.951, 24.116], [-7.937, 9.16, 25.672], [-6.027, 8.06, 22.514], [-0.295, 0.355, 24.117], [-0.301, 2.553, 25.679], [1.6, 1.452, 22.496], [-2.214, 3.655, 24.113], [-2.21, 5.855, 25.679], [-0.314, 4.758, 22.508], [-4.115, 6.953, 24.116], [-4.113, 9.159, 25.68], [-2.209, 8.063, 22.517], [-5.517, 7.724, 19.221], [-2.783, 3.944, 19.226], [-0.061, 0.172, 19.228], [-9.069, 5.364, 19.229], [-6.342, 1.588, 19.22], [-12.601, 2.997, 19.233], [-9.876, -0.778, 19.233], [-9.751, 2.565, 19.203], [-7.024, -1.215, 19.205], [-6.214, 4.926, 19.209], [-13.293, 0.202, 19.202], [-12.477, 6.345, 19.202], [-3.484, 1.146, 19.206], [-2.662, 7.288, 19.203], [-2.437, 7.012, 16.271], [-13.068, -0.07, 16.271], [-12.25, 6.068, 16.271], [-5.98, 4.651, 16.271], [-3.254, 0.874, 16.271], [-9.524, 2.29, 16.271], [-6.798, -1.486, 16.271], [-6.579, 1.846, 16.269], [-5.762, 7.984, 16.269], [-3.036, 4.206, 16.269], [-10.123, -0.515, 16.269], [-9.305, 5.623, 16.269], [-0.31, 0.43, 16.269], [-12.849, 3.262, 16.269], [-12.778, 3.165, 13.144], [-10.053, -0.612, 13.144], [-9.235, 5.525, 13.144], [-2.965, 4.109, 13.144], [-0.24, 0.332, 13.144], [-6.509, 1.748, 13.144], [-5.691, 7.886, 13.144], [-3.564, 1.304, 13.101], [-2.747, 7.441, 13.101], [-13.378, 0.359, 13.101], [-7.108, -1.057, 13.101], [-6.29, 5.081, 13.101], [-12.56, 6.497, 13.101], [-9.834, 2.72, 13.101], [-9.764, 2.622, 9.948], [-7.038, -1.155, 9.948], [-6.22, 4.983, 9.948], [-13.307, 0.262, 9.948], [-12.489, 6.4, 9.948], [-3.494, 1.206, 9.948], [-2.676, 7.344, 9.948], [-0.55, 0.761, 9.948], [-13.088, 3.594, 9.948], [-10.363, -0.183, 9.948], [-6.001, 8.316, 9.948], [-3.275, 4.538, 9.948], [-9.545, 5.955, 9.948], [-6.819, 2.178, 9.948], [-6.748, 2.08, 7.033], [-5.931, 8.218, 7.033], [-3.205, 4.441, 7.033], [-10.292, -0.28, 7.033], [-9.474, 5.857, 7.033], [-0.479, 0.664, 7.033], [-13.018, 3.497, 7.033], [-12.799, 6.829, 7.0], [-10.074, 3.052, 7.0], [-7.348, -0.725, 7.0], [-2.986, 7.773, 7.0], [-13.617, 0.691, 7.0], [-6.53, 5.413, 7.0], [-3.804, 1.636, 7.0]]}, "structure_after_dft": {"cell_A": [[-1.908, 9.915, 0.0], [-13.357, -3.305, 0.0], [0.0, 0.0, 32.684]], "symbols": ["Sn", "Se", "Se", "Sn", "Se", "Se", "Sn", "Se", "Se", "Sn", "Se", "Se", "Sn", "Se", "Se", "Sn", "Se", "Se", "Sn", "Se", "Se", "Sn", "Se", "Se", "Sn", "Se", "Se", "Sn", "Se", "Se", "Sn", "Se", "Se", "Sb", "Sb", "Sb", "Sb", "Sb", "Sb", "Sb", "Sb", "Sb", "Sb", "Sb", "Sb", "Sb", "Sb", "Sb", "Sb", "Sb", "Sb", "Sb", "Sb", "Sb", "Sb", "Sb", "Sb", "Sb", "Sb", "Sb", "Sb", "Sb", "Sb", "Sb", "Sb", "Sb", "Sb", "Sb", "Sb", "Sb", "Sb", "Sb", "Sb", "Sb", "Sb", "Sb", "Sb", "Sb", "Sb", "Sb", "Sb", "Sb", "Sb", "Sb", "Sb", "Sb", "Sb", "Sb", "Sb", "Sb", "Sb", "Sb", "Sb", "Sb", "Sb", "Sb", "Sb", "Sb", "Sb", "Sb", "Sb", "Sb", "Sb"], "positions_A": [[-11.754, 0.338, 24.098], [-11.745, 2.541, 25.671], [-9.841, 1.434, 22.497], [-13.653, 3.651, 24.11], [-13.65, 5.856, 25.675], [-11.748, 4.746, 22.486], [-7.936, 0.338, 24.111], [-7.946, 2.542, 25.68], [-6.006, 1.449, 22.537], [-9.844, 3.645, 24.092], [-9.85, 5.844, 25.671], [-7.915, 4.747, 22.513], [-11.758, 6.949, 24.086], [-11.753, 9.148, 25.671], [-9.839, 8.048, 22.501], [-4.106, 0.353, 24.146], [-4.111, 2.564, 25.702], [-2.202, 1.448, 22.516], [-6.024, 3.662, 24.137], [-6.031, 5.87, 25.705], [-4.126, 4.764, 22.516], [-7.941, 6.955, 24.125], [-7.948, 9.161, 25.697], [-6.03, 8.072, 22.535], [-0.299, 0.358, 24.114], [-0.298, 2.561, 25.685], [1.593, 1.452, 22.487], [-2.213, 3.658, 24.112], [-2.207, 5.858, 25.693], [-0.318, 4.759, 22.506], [-4.115, 6.956, 24.129], [-4.108, 9.16, 25.701], [-2.211, 8.058, 22.523], [-5.511, 7.703, 19.197], [-2.783, 3.92, 19.216], [-0.072, 0.144, 19.218], [-9.075, 5.357, 19.218], [-6.356, 1.579, 19.194], [-12.604, 2.975, 19.223], [-9.87, -0.794, 19.234], [-9.757, 2.582, 19.166], [-7.021, -1.202, 19.17], [-6.222, 4.939, 19.184], [-13.29, 0.199, 19.169], [-12.488, 6.355, 19.176], [-3.504, 1.16, 19.175], [-2.661, 7.282, 19.161], [-2.437, 7.012, 16.265], [-13.068, -0.07, 16.265], [-12.25, 6.068, 16.265], [-5.98, 4.651, 16.265], [-3.254, 0.874, 16.265], [-9.524, 2.29, 16.265], [-6.798, -1.486, 16.265], [-6.579, 1.846, 16.28], [-5.762, 7.984, 16.28], [-3.036, 4.206, 16.28], [-10.123, -0.515, 16.28], [-9.305, 5.623, 16.28], [-0.31, 0.43, 16.28], [-12.849, 3.262, 16.28], [-12.778, 3.165, 13.14], [-10.053, -0.612, 13.14], [-9.235, 5.525, 13.14], [-2.965, 4.109, 13.14], [-0.24, 0.332, 13.14], [-6.509, 1.748, 13.14], [-5.691, 7.886, 13.14], [-3.564, 1.304, 13.058], [-2.747, 7.441, 13.058], [-13.378, 0.359, 13.058], [-7.108, -1.057, 13.058], [-6.29, 5.081, 13.058], [-12.56, 6.497, 13.058], [-9.834, 2.72, 13.058], [-9.764, 2.622, 9.945], [-7.038, -1.155, 9.945], [-6.22, 4.983, 9.945], [-13.307, 0.262, 9.945], [-12.489, 6.4, 9.945], [-3.494, 1.206, 9.945], [-2.676, 7.344, 9.945], [-0.55, 0.761, 9.973], [-13.088, 3.594, 9.973], [-10.363, -0.183, 9.973], [-6.001, 8.316, 9.973], [-3.275, 4.538, 9.973], [-9.545, 5.955, 9.973], [-6.819, 2.178, 9.973], [-6.748, 2.08, 7.069], [-5.931, 8.218, 7.069], [-3.205, 4.441, 7.069], [-10.292, -0.28, 7.069], [-9.474, 5.857, 7.069], [-0.479, 0.664, 7.069], [-13.018, 3.497, 7.069], [-12.799, 6.829, 6.991], [-10.074, 3.052, 6.991], [-7.348, -0.725, 6.991], [-2.986, 7.773, 6.991], [-13.617, 0.691, 6.991], [-6.53, 5.413, 6.991], [-3.804, 1.636, 6.991]]}}], "notes_on_the_results": {"notes": ["in the first cell, the slab no longer has its crystal's structure, since two of its planes that were built 0.21 Å apart have changed places, and lie 0.21 Å apart", "in the second cell, the slab no longer has its crystal's structure, since two of its planes that were built 0.21 Å apart are now nearly level (0.03 Å apart)", "in the slab's own method the sheet's conduction edge lies at −0.05 eV from the Fermi level, so with 0.1 eV of smearing electrons enter that band and hold the Fermi level there; the electron barrier uses HSE06's edge with its spin–orbit shift, which lies at +0.19 eV from that one"]}, "run_times": ["starting structure from the learned potential PET-MAD, 2 runs (89 to 103 atoms): 28 to 32 s each on 16 vCPUs (AMD EPYC).", "r²SCAN+rVV10 relaxation in our DFT code, 2 runs (89 atoms): 288 to 5,582 s each on 16 vCPUs (AMD EPYC, Intel Xeon).", "r²SCAN+rVV10 single point in our DFT code, 2 runs (89 to 103 atoms): 163 to 191 s each on 60 vCPUs (AMD EPYC, Intel Xeon).", "r²SCAN+rVV10 single points on the whole and its two parts in our DFT code (89 atoms): 357 s on 16 vCPUs (AMD EPYC).", "r²SCAN+rVV10 relaxation in our DFT code (103 atoms): 459 s on 60 vCPUs (AMD EPYC).", "r²SCAN+rVV10 single points on the whole and its two parts in our DFT code (103 atoms): 438 s on 60 vCPUs (AMD EPYC).", "single point in r²SCAN+rVV10, in our DFT code, 2 runs (56 to 70 atoms): 42 to 74 s each on 16 vCPUs (AMD EPYC)."]}